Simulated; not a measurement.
{"reaction": "CoH(CO)4 → CoH(CO)3 + CO", "what": "Loss of CO from tetracarbonylhydridocobalt as a neutral molecule, in the gas", "ligands": {"CO": "carbonyl"}, "about": "Each species is calculated as one uncharged molecule in vacuum, in its lowest form found, whatever its form in a real solid, liquid or vapour. Molecules are chosen to fill series, and some have never been made.", "series": ["Loss of CO from Co(CO)4Z as a neutral molecule, in the gas"], "method": {"program": "The DFT code, in Gaussian basis sets, with all electrons and scalar relativity (X2C).", "structures": "Shapes, conformers and spins were searched with the learned potential OrbMol-v2. The lowest few of each spin were then relaxed in PBE0-D3(BJ), which also gave the harmonic vibrations. That used x2c-TZVPPall on C and H, and the energies' basis on other atoms.", "energies": "Single points on those structures, each with a search for lower electronic states, in x2c-TZVPPall (quadruple zeta from K on) with added diffuse functions, and with no counterpoise correction. Open shells are unrestricted, and so is a singlet where that lowers it. Each species has the spin that is lowest in ωB97M-V, which is the main method. ωB97M(2) is a double hybrid. Its second-order term can fail badly for a partly filled d shell, above all in the first row.", "CCSD(T)": "On restricted Hartree–Fock orbitals, in x2c-TZVPPall, plus MP2's change on going to x2c-QZVPPall with added diffuse functions. Hf to Hg instead have cc-pwCVTZ-PP and cc-pwCVQZ-PP, with core potentials. The valence is correlated, with any shells just under it, and the rest is frozen. It isn't extrapolated to a complete basis.", "thermal_terms": "An ideal gas at 1 bar, of rigid rotors with PBE0-D3(BJ)'s unscaled harmonic vibrations. The entropy of modes under about 100 cm⁻¹ is damped by Grimme's formula. Only one conformer counts, so entropies and free energies of floppy molecules are rough. All the methods share these terms, and the spin–orbit shift.", "charges_and_bond_orders": "Intrinsic charges and spin populations come from the DFT code's own form of intrinsic atomic orbitals, and bond orders are Wiberg–Mayer indices in similar orbitals.", "spin_orbit_coupling": "Only degenerate radicals' first-order lowering is counted, from their PBE0 orbitals, or for a free atom from the DFT code's built-in PBE atom."}, "check_against_measurements": "On 25 measured binding enthalpies of neutral ligands (mostly CO on transition metals, and amines and ethers on group 13), ωB97M-V is off by a mean of 13 kJ/mol (12%), and misses the marks that were set beforehand. Its changes between like molecules are 52% off, and 23 of the 27 clear ones have the right sign. The other methods' mean errors are PBE0-D3(BJ) 14% (a miss), r²SCAN-D4 17% (a miss), ωB97M(2) 27% (a miss), CCSD(T) 9.9% on 18. CCSD(T)'s leaves out 2 cases with a free Cu atom or opposed spins, withheld by a rule made after this check showed that such values can be far off.", "check_of_the_search": "Of 139 random reactions that were searched again, with 2.5 times the effort and other random starts, 0 of 263 species and 2 of 32 saddles came out over 4 kJ/mol lower. The largest fall in a barrier was 41 kJ/mol (13%). The reaction enthalpies moved by a mean of 0.1 kJ/mol (0.04%). That leaves out 1 whose repeat hadn't ended.", "doubts": ["Some of these results are doubtful; see the notes after them."], "products_less_reactants": {"enthalpy_at_298_K_kJ_per_mol": {"ωB97M-V": 132.4, "PBE0-D3(BJ)": 151.4, "r²SCAN-D4": 181.3, "ωB97M(2)": 205.4, "CCSD(T)": 159.7}, "agreement": "The 5 values agree on its sign. They span 73 kJ/mol, or 55% of ωB97M-V's.", "its_parts_kJ_per_mol": {"ωB97M-V electronic energy": 140.8, "spin–orbit shift": 0.0, "PBE0-D3(BJ) zero-point energy": -12.0, "heating to 298 K": 3.6}, "PBE0-D3(BJ)_entropy_at_298_K_J_per_mol_K": 164, "ωB97M-V_Gibbs_energy_at_1_bar_kJ_per_mol": {"298 K": 83, "500 K": 49, "700 K": 16}, "D3(BJ)_dispersion's_part_of_PBE0's_value_kJ_per_mol": 8.0}, "the_broken_bond_in_PBE0-D3(BJ)": {"ligand": "CO", "distances_Å": {"Co–C": 1.782}, "bond_order": 0.69, "relaxed_force_constant_N_per_m": 285, "ligand's_intrinsic_charge_e": -0.09, "ligand's_Bader_charge_e": -0.1, "electronic_energy_to_part_the_unrelaxed_fragments_kJ_per_mol": 214, "their_relaxation_afterwards_kJ_per_mol": {"the rest": -54, "the ligand": -1}}, "ceilings_on_the_rate": {"method": "A rough ceiling, as no path was searched: the equilibrium constant, times the rate at which the two products would rejoin if every collision of hard spheres 5 Å across did so, and at most kT/h. A barrier to rejoining, a change of spin or the need to line up makes the real rate lower, perhaps by powers of ten. It's the forward rate alone, in the high-pressure limit, so a small molecule at a reactor's pressure can be far slower, and a surface far faster. The rates aren't checked against measurements, and an error of 10 kJ/mol changes one 8-fold at 300 °C. The methods share their entropies, whose error can be tenfold too, and isn't in the spread.", "200 °C": {"log10_of_the_rate_per_s": {"ωB97M-V": 4.0, "PBE0-D3(BJ)": 1.9, "r²SCAN-D4": -1.4, "ωB97M(2)": -4.1, "CCSD(T)": 0.9}, "spread_across_methods_in_powers_of_ten": 8.1, "in_ωB97M-V": {"set_by": "the products' parting", "ΔH_kJ_per_mol": 132, "log10_of_the_prefactor_of_exp(−ΔH/RT)_per_s": 18.5}}, "300 °C": {"log10_of_the_rate_per_s": {"ωB97M-V": 6.5, "PBE0-D3(BJ)": 4.7, "r²SCAN-D4": 2.0, "ωB97M(2)": -0.2, "CCSD(T)": 4.0}, "spread_across_methods_in_powers_of_ten": 6.7, "in_ωB97M-V": {"set_by": "the products' parting", "ΔH_kJ_per_mol": 131, "log10_of_the_prefactor_of_exp(−ΔH/RT)_per_s": 18.4}}, "400 °C": {"log10_of_the_rate_per_s": {"ωB97M-V": 8.2, "PBE0-D3(BJ)": 6.8, "r²SCAN-D4": 4.5, "ωB97M(2)": 2.6, "CCSD(T)": 6.1}, "spread_across_methods_in_powers_of_ten": 5.7, "in_ωB97M-V": {"set_by": "the products' parting", "ΔH_kJ_per_mol": 130, "log10_of_the_prefactor_of_exp(−ΔH/RT)_per_s": 18.3}}}, "species": [{"species": "CoH(CO)4", "name": "tetracarbonylhydridocobalt", "formula": "C4HCoO4", "spin": "singlet", "spins_tried": ["singlet", "triplet"], "starts_relaxed": {"by the learned potential": 22, "by DFT, until clearly higher": 3}, "in_PBE0-D3(BJ)": {"bonds_to_the_centre": [{"ligand": "H", "count": 1, "distances_Å": {"Co–H": 1.468}, "bond_order": 0.52, "relaxed_force_constant_N_per_m": 253, "ligand's_intrinsic_charge_e": -0.1}, {"ligand": "CO", "count": 4, "distances_Å": {"Co–C": 1.773}, "bond_order": 0.67, "relaxed_force_constant_N_per_m": 266, "ligand's_intrinsic_charge_e": -0.14}], "angles_degrees": {"C–Co–C": [99, 118], "C–Co–H": [81, 180]}, "centre's_charge_e": {"intrinsic": 0.62, "Bader": 0.55}, "dipole_moment_D": 0.28, "highest_filled_level_eV": -7.67, "orbital_gap_eV": 6.71, "zero_point_energy_kJ_per_mol": 109.7, "entropy_at_298_K_J_per_mol_K": 398, "strongest_harmonic_infrared_bands_[cm⁻¹,km/mol]": [[586, 162], [752, 117], [2136, 2315], [2162, 692], [2214, 65]], "atoms_Å": "Co 0.000 0.000 0.000; H 1.201 0.478 -0.695; C -0.723 0.381 -1.573; O -1.134 0.643 -2.599; C -1.458 -0.581 0.844; O -2.385 -0.951 1.381; C 0.413 1.358 1.063; O 0.723 2.238 1.710; C 0.991 -1.466 0.116; O 1.666 -2.377 0.162"}}, {"species": "CoH(CO)3", "name": "tricarbonylhydridocobalt", "formula": "C3HCoO3", "spin": "singlet", "spins_tried": ["singlet", "triplet"], "starts_relaxed": {"by the learned potential": 34, "by DFT, until clearly higher": 12}, "in_PBE0-D3(BJ)": {"bonds_to_the_centre": [{"ligand": "H", "count": 1, "distances_Å": {"Co–H": 1.498}, "bond_order": 0.5, "relaxed_force_constant_N_per_m": 223, "ligand's_intrinsic_charge_e": -0.19}, {"ligand": "CO", "count": 3, "distances_Å": {"Co–C": 1.766}, "bond_order": 0.8, "relaxed_force_constant_N_per_m": 285, "ligand's_intrinsic_charge_e": -0.08}], "angles_degrees": {"C–Co–C": [102, 154], "C–Co–H": [78, 178]}, "centre's_charge_e": {"intrinsic": 0.39, "Bader": 0.55}, "dipole_moment_D": 0.39, "highest_filled_level_eV": -6.92, "orbital_gap_eV": 4.0, "zero_point_energy_kJ_per_mol": 84.3, "entropy_at_298_K_J_per_mol_K": 365, "strongest_harmonic_infrared_bands_[cm⁻¹,km/mol]": [[487, 68], [594, 49], [615, 92], [2122, 1757], [2137, 921]], "atoms_Å": "Co 0.000 0.000 0.000; H 1.459 -0.227 -0.253; C -1.707 0.331 0.314; O -2.799 0.562 0.520; C 0.164 0.537 -1.665; O 0.356 0.909 -2.720; C 0.592 -0.363 1.614; O 1.055 -0.562 2.631"}}, {"species": "CO", "name": "carbon monoxide", "formula": "CO", "smiles": "[C-]#[O+]", "spin": "singlet"}], "notes_on_the_results": {"doubts": ["ωB97M-V's reaction energy is 27 kJ/mol below CCSD(T)'s 168 (both electronic), so the main value is unsure.", "CCSD(T) is unsure for CoH(CO)4, whose T1 diagnostic is 0.046.", "CCSD(T) is unsure for CoH(CO)3, whose T1 diagnostic is 0.050."]}, "run_times": ["search over shapes, conformers and spins, with the learned potential OrbMol-v2, 3 runs (2 to 10 atoms): 11 to 122 s each on 4 vCPUs (AMD EPYC, Intel Xeon).", "PBE0-D3(BJ) relaxations and vibrations, in the DFT code, 3 runs (2 to 10 atoms): 6 to 1,591 s each on 4 vCPUs (AMD EPYC).", "single points in four functionals, with PBE0's charges and bond orders, in the DFT code, 3 runs (2 to 10 atoms): 9 to 196 s each on 4 vCPUs (AMD EPYC).", "CCSD(T) in a triple-zeta basis, and MP2 in a quadruple-zeta one, in the DFT code, 2 runs (8 to 10 atoms): 84 to 193 s each on 16 vCPUs (AMD EPYC).", "CCSD(T) in a triple-zeta basis, and MP2 in a quadruple-zeta one, in the DFT code (2 atoms): 3 s on 4 vCPUs (AMD EPYC).", "PBE0-D3(BJ) single points of the two unrelaxed fragments, in the DFT code (8 atoms): 35 s on 4 vCPUs (AMD EPYC)."]}